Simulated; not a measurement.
{"property": "XPS core-level shifts at a defect", "host": "zinc-blende GaP", "formula": "GaP", "space_group": "F-43m", "defect": "S on a site of P", "symbol": "S_P(+1)", "charge": 1, "series": ["Core-level shifts of the host's atoms around a guest on a site of P in zinc-blende GaP"], "method": "Every value is calculated by DFT, and not measured, in the plane-wave PAW program VASP 6.6.1. The cell has 216 sites, on a lattice from r²SCAN in our DFT code, with one mean-value k-point, a cutoff of 410 eV, a finer grid for the density than usual and the PAW files Ga_GW, P_GW and S_GW. The Ga that gets a hole has Ga_d_GW instead, whose d shell is in the valence, both with the hole and without, but not in the relaxation or the table of atoms. The start is the lowest state of this charge in an earlier search of many sites, shapes and spins, in r²SCAN and HSE06. Its relaxation is in the meta-GGA r²SCAN, as a closed shell. That state's bonds, charges and core levels are used to choose at most three atoms, within 5.5 Å of the defect. On that structure, r²SCAN, the screened hybrid HSE06 and the GGA PBEsol give each one's binding energy as the difference of two total energies (ΔSCF), without and with a whole core hole. Its electron leaves the cell, the valence electrons relax, and the atoms and the other core electrons are held. The hole has no spin, and there is no spin–orbit coupling. Such an energy holds a constant of the PAW file, so only its shift is given, from a reference in the same supercell. Our own code aligns each cell with the perfect one by its far atoms' core levels, and takes out the potential of a charged defect's images, as Kumagai and Oba's point charges (Phys. Rev. B 89, 195205) in the crystal's calculated static permittivity. Bader charges are from critic2, with the smooth valence density summed in the whole density's basins, so they can differ from all-electron ones. The warm-ups start from neutral atoms' density, which in a charged cell draws a harmless warning from VASP's mixer (BRMIX).", "definitions": "A positive shift is to a higher binding energy. It's that between two peaks of one sample, with one Fermi level, in the limit of few defects. A defect that moves the Fermi level also moves all the peaks together, which isn't counted. A charged defect's own potential is counted, with no screening by free carriers or by a nearby defect of the other sign. The initial-state part is from the Kohn–Sham core level in the ground state, and the screening part is the rest, which is negative where the electrons screen the hole better than at the reference. The final state is the one that an SCF with a closed shell reached, and there are no satellites, widths or intensities. Few atoms lie beside a dilute defect, so a shift doesn't show that its peak could be seen. A small v is a vacancy.", "lab_check": "This method missed its lab check, whose mark was a mean miss of 25%. On 36 shifts of a host's atom with one or two known bonds changed, r²SCAN's mean miss was 0.63 eV, or 56% of the measured shifts' mean size (59% in HSE06 and 52% in PBEsol). Of the 34 that were measured at 0.3 eV or more, it gave 33 the right sign and 1 almost no shift, but it gave the smaller shift of Si–H in silicon the wrong sign. All are lines of O, C, Si, Ge or As, so no metal's line was checked, and none was measured at a lone defect in a bulk crystal. They are of the same bond at a surface, at an interface or in a film, where its strain, screening and charge differ. Our shift was too large in 13 of the 14 where our defect was charged (mostly O–H), and too small in 15 of the 22 where it was neutral. On 6 shifts between two forms of a guest, mostly in heavily doped or implanted samples, r²SCAN's mean miss was 2.55 eV (89%), with every sign right. Most of that miss is from two shifts in SiO₂ between forms of opposite charge, which it made about 2.5 times too large.", "known_error": "In our tests in r²SCAN, a cell about twice as large moved 35 shifts at 16 charged defects by a mean 0.02 eV (1.5% of their mean size) and at most 0.08, and 12 shifts at 6 neutral ones by a mean 0.04 eV (6%) and at most 0.15, at a deep defect in silicon. A cutoff of 600 eV with harder PAW files for the light elements moved 20 shifts by a mean 0.01 eV (0.7%). Like atoms' core levels in the perfect cells differ by up to 0.04 eV, and mostly by under 0.01, so a shift of under 0.1 eV means little. Searching 61 defects again, with three times the random moves, found a lower state at 7 of their 183 stable charges (4%).", "notes": ["S's own line isn't given, as this defect is the reference for S's other forms in this crystal.", "With one k-point, atoms that should be alike beside a deep defect in silicon can differ in their places and shifts, and the most shifted of them is the one given. This host has shown the same error.", "In our tests on a few gas molecules, the frozen core of this PAW file for P made P 2p shifts about 8% larger than all-electron ΔSCF's in PySCF."], "lines": [{"line": "Ga 2p", "atom": "Ga5", "which": "the Ga whose bonds the defect changes most, or one of several such, which is on or near a site of its own, 2.5 Å from the nearest part of the defect", "neighbours_in_r²SCAN": "3 P at 2.34 Å and 1 S at 2.45 Å", "Bader_charge_in_r²SCAN_e": 0.86, "against": "the line of Ga in the perfect crystal", "shift_eV": {"r²SCAN": 0.69, "HSE06": 0.71, "PBEsol": 0.63}, "agreement_between_methods": "The three methods agree on the sign. They span 0.08 eV, or 12% of their mean size.", "parts_in_r²SCAN_eV": {"initial_state": 0.62, "screening": 0.07}, "alignment_and_images_included_in_r²SCAN_eV": 0.21, "reference_sites_in_r²SCAN": [{"neighbours": "4 P at 2.36 Å", "Bader_charge_e": 0.8}]}, {"line": "P 2p", "atom": "P16", "which": "of the P at and around the defect, the one with the largest initial-state shift, which is on or near a site of its own, 3.9 Å from the nearest part of the defect", "neighbours_in_r²SCAN": "4 Ga at 2.34 to 2.38 Å", "Bader_charge_in_r²SCAN_e": -0.79, "against": "the line of P in the perfect crystal", "shift_eV": {"r²SCAN": 0.34, "HSE06": 0.34, "PBEsol": 0.32}, "agreement_between_methods": "The three methods agree on the sign. They span 0.02 eV, or 6% of their mean size.", "parts_in_r²SCAN_eV": {"initial_state": 0.34, "screening": 0.0}, "alignment_and_images_included_in_r²SCAN_eV": 0.2, "reference_sites_in_r²SCAN": [{"neighbours": "4 Ga at 2.36 Å", "Bader_charge_e": -0.8}]}], "structure_in_r²SCAN": {"shape": "One S lies on a 4-fold site of P, with 4 Ga at 2.44 to 2.45 Å.", "largest_force_eV_per_Å": 0.03, "triplet_above_the_closed_shell_at_this_structure_and_k_point_eV": 2.09, "primitive_cell_Å": ["2.7260 -2.7260 0.0000", "-2.7260 0.0000 -2.7260", "2.7260 2.7260 0.0000"], "supercell_matrix": [[-3, -6, -3], [-3, 0, 3], [-3, 0, -3]], "nearest_image_Å": 16.4}, "run_times": ["r²SCAN relaxation in VASP, with core levels and a triplet's single point (216 atoms): 1,009 s on 16 vCPUs (AMD EPYC).", "r²SCAN relaxation of the perfect cell in VASP, with core levels (216 atoms): 505 s on 16 vCPUs (AMD EPYC).", "r²SCAN single point in VASP, and its Bader charges in critic2, 2 runs (216 atoms): 823 to 1,056 s each on 16 vCPUs (AMD EPYC).", "r²SCAN single points without a core hole and with each, in VASP, from a semilocal warm-up, 4 runs (216 atoms): 836 to 989 s each on 16 vCPUs (AMD EPYC, Intel Xeon).", "HSE06 single point without a core hole, in VASP, from a semilocal warm-up, 4 runs (216 atoms): 2,016 to 2,639 s each on 16 vCPUs (AMD EPYC, Intel Xeon).", "HSE06 single point with a core hole, in VASP, from a semilocal warm-up, 4 runs (216 atoms): 1,848 to 2,609 s each on 16 vCPUs (AMD EPYC).", "PBEsol single points without a core hole and with each, in VASP, from a semilocal warm-up, 4 runs (216 atoms): 366 to 611 s each on 16 vCPUs (AMD EPYC, Intel Xeon).", "PBEsol single point without a core hole, in VASP, from a semilocal warm-up (216 atoms): 176 s on 16 vCPUs (Intel Xeon)."]}